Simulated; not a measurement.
{"formula": "BaPtV2O8", "space_group": "P-3", "property": "elastic stiffness", "method": {"name": "r²SCAN, from the stresses under strains of about 1% with the atoms relaxed, at 0 K", "program": "dft", "known_error": "In our tests of r²SCAN on semiconductors and insulators without moments, the bulk modulus was typically 6% from the measured one (167 crystals), and the shear modulus 4%, mostly too high (57)."}, "notes": ["The constants are the independent ones, in Voigt's notation, with x along a and y in the plane of a and b.", "The first three moduli are a polycrystal's, as Hill's means of Reuss's and Voigt's bounds, and they give the sound speeds and the Debye temperature. The hydrostatic bulk modulus is a single crystal's, in the limit of zero pressure. The minimum conductivity is Cahill's estimate of what vibrations alone would carry in the same solid fully disordered, at high temperature, and isn't the crystal's.", "An elastically stable crystal can still have unstable vibrations.", "The values leave out spin–orbit coupling.", "The remaining notes are on the crystal's structure and ground state.", "In our tests on thirteen oxides of pentavalent V, the gap in r²SCAN was from 13% narrower than the measured one to 30% wider, and more often wider.", "With spin–orbit coupling a gap in r²SCAN is usually too narrow, so it needn't be nearer the real one than the gap without."], "values": {"bulk_modulus_GPa": 41.6, "shear_modulus_GPa": 32.1, "young_modulus_GPa": 76.6, "poisson_ratio": 0.19, "elastically_stable": true, "elastic_constants_GPa": {"C11": 73.3, "C12": 11.0, "C13": 33.1, "C33": 82.1, "C44": 44.9, "C14": 7.5, "C15": -1.5}, "density_g_per_cm3": 5.39, "hydrostatic_bulk_modulus_GPa": 40.7, "bulk_modulus_bounds_GPa": [40.7, 42.6], "shear_modulus_bounds_GPa": [29.9, 34.3], "universal_anisotropy_index": 0.79, "bulk_over_shear_modulus": 1.3, "young_moduli_along_x_y_z_GPa": [58.6, 58.6, 56.1], "linear_compressibilities_along_x_y_z_per_TPa": [10.4, 10.4, 3.83], "longitudinal_sound_speed_km_per_s": 3.96, "transverse_sound_speed_km_per_s": 2.44, "mean_sound_speed_km_per_s": 2.69, "debye_temperature_K": 329, "minimum_lattice_thermal_conductivity_W_per_m_K": 0.83}, "structure": {"cell": {"a": 5.182, "c": 7.446}, "sites": [["Ba", "1a", 0, 0, 0], ["Pt", "1b", 0, 0, 0.5], ["V", "2d", "1/3", "2/3", 0.2747], ["O", "2d", "1/3", "2/3", 0.0525], ["O", "6g", 0.0439, 0.3184, 0.3352]], "relaxed_in": "r²SCAN", "starting_structure": "a calculated one from the Alexandria database"}, "ground_state": {"method": "r²SCAN", "program": "dft", "energy_above_hull_meV_per_atom": 12, "magnetic_order": "none"}, "run_times": {"this_property": ["r²SCAN relaxation in a fixed cell for the elastic constants, 5 runs (12 atoms, 150 k-points): from 6 s (1 step) to 19 s (5 steps) on 16 vCPUs (AMD EPYC), summing to 72 s."]}}